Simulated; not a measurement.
{"formula": "Y5MgAg4", "space_group": "P4/mmm", "property": "plasma frequency and Fermi velocity", "method": {"name": "r²SCAN", "program": "The DFT code and BoltzTraP2 26.3.1", "known_error": "In our tests on 28 metals, its plasma frequencies missed the measured ones by 13% in the median and were mostly too high, most of all in the magnets Fe and FeSn, at 1.7 and 2.6 times the measured."}, "notes": ["BoltzTraP2 interpolated the bands from 546 irreducible k-points. The sums over the Fermi surface are at 300 K, without spin–orbit coupling. The plasma frequency is Drude's, unscreened. All electrons are taken to have one mean free path λ, which isn't calculated. Correlations that make electrons heavier are left out."], "structure": {"cell": {"a": 3.642, "c": 18.529}, "sites": [["Y", "1a", 0, 0, 0], ["Y", "2g", 0, 0, 0.1953], ["Y", "2g", 0, 0, 0.3892], ["Mg", "1d", 0.5, 0.5, 0.5], ["Ag", "2h", 0.5, 0.5, 0.0971], ["Ag", "2h", 0.5, 0.5, 0.2951]], "relaxed_in": "r²SCAN", "starting_structure": "a calculated one from the Alexandria database"}, "values": {"plasma_frequency_eV": 4.1, "rms_fermi_velocity_1e5_m_per_s": 4.74, "resistivity_times_mean_free_path_1e-16_ohm_m2": 14.7, "lowest_plasma_frequency_eV": 3.71, "highest_plasma_frequency_eV": 4.28, "resistivity_times_mean_free_path_along_best_axis_1e-16_ohm_m2": 13.9, "resistivity_times_mean_free_path_along_worst_axis_1e-16_ohm_m2": 16.9}, "ground_state": {"method": "r²SCAN", "program": "dft", "energy_above_hull_meV_per_atom": 6, "magnetic_order": "none"}, "notes_on_the_results": {"notes": ["The plasma frequency is 4.28 eV in the ab plane and 3.71 along c, with a root mean square of 4.10. On their own k-mesh, these sums have 0.70 states per eV and atom at the Fermi level.", "The resistivity times λ is 13.9 × 10⁻¹⁶ Ω m² in the ab plane and 16.9 along c, with a harmonic mean of 14.7."]}, "run_times": {"this_property": ["r²SCAN single point with band energies (10 atoms, 256 k-points, bands at 45 k-points): 21 s on 4 vCPUs (AMD EPYC).", "r²SCAN single point with band energies, 6 runs (10 atoms, 256 k-points): from 10 s (bands at 320 k-points) to 21 s (bands at 546 k-points) on 16 vCPUs (AMD EPYC), summing to 92 s.", "BoltzTraP2, band interpolation and Boltzmann transport, 4 runs (10 atoms, 9 bands): from 4 s (45 irreducible k-points) to 7 s (546 irreducible k-points) on 4 vCPUs (AMD EPYC), summing to 23 s.", "Together these used 27 vCPU-minutes."]}}